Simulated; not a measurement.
{"formula": "K2CoCl2F4", "space_group": "C2/m", "property": "refractive index and optical absorption", "method": {"name": "r²SCAN+U by independent particles, moved to HSE06's gap, without excitons, local fields, phonons or spin–orbit coupling", "program": "dft", "known_error": "We have no test on magnets, and in our tests on 54 other crystals with direct gaps over 1.2 eV, it missed the refractive index measured below the gap by 3% on average."}, "notes": ["In a magnet one shift for all transitions is crude, and those within an ion's own shell, which colour many such crystals, are missing.", "The onsets share the error of HSE06's gap. In our tests on 44 magnetic insulators of 3d metals, HSE06 missed the measured gap, mostly an edge of absorption, by 0.7 eV on average, and was usually too wide.", "The remaining notes are on the crystal's structure and ground state.", "In our tests on five chlorides and bromides, the gap in r²SCAN with a U was up to 1.5 eV too narrow. We have tested no fluoride, whose gap may be several eV too narrow.", "r²SCAN+U can choose the wrong magnetic order, or give one to a crystal that really has none.", "With a U, an order of the d orbitals can distort a crystal far more than it really does."], "values": {"refractive_index_at_long_wavelengths": 1.82, "electronic_permittivity": 3.29, "refractive_index_at_589_nm": 1.97, "refractive_index_at_589_nm_by_polarisation": {"along b": 1.74, "at 8° from c": 1.75, "nearly perpendicular to the bc plane": 2.35}, "birefringence_at_long_wavelengths": 0.378, "birefringence_at_589_nm": 0.611, "abbe_number": null, "onset_of_direct_absorption_at_1_per_μm_eV": 2.8, "onset_above_band_gap_eV": 0.12, "onset_of_direct_absorption_at_10_per_μm_eV": 2.92, "direct_absorption_at_589_nm_per_μm": 0, "efficiency_of_an_ideal_solar_cell_0.5_μm_thick_by_direct_absorption_percent": 7.0}, "structure": {"cell": {"a": 10.149, "b": 6.295, "c": 6.504, "beta": 126.89}, "sites": [["K", "4i", 0.2574, 0, 0.7915], ["Co", "2a", 0, 0, 0], ["Cl", "4i", 0.2729, 0, 0.3166], ["F", "8j", 0.0307, 0.2021, 0.8389]], "relaxed_in": "r²SCAN+U (U = 2.3 eV on Co)", "starting_structure": "a calculated one, made by putting other elements into a structure from the Materials Project or the Crystallography Open Database and relaxing it with the learned potential PET-OMat"}, "ground_state": {"method": "r²SCAN+U", "program": "dft", "energy_above_hull_meV_per_atom": 129, "magnetic_order": "antiferromagnetic"}, "notes_on_the_results": {"notes": ["Every transition is moved up by 1.06 eV, which makes the least direct gap 2.68 eV, as in HSE06. That is also its band gap.", "The transition across r²SCAN+U's least direct gap is forbidden or nearly so: its Kane energy 2|p|²/m is under 0.01 eV. No transition at that point up to 3.0 eV higher has a mean Kane energy of 1 eV.", "The polarisations' onsets lie close together: their spread, from where one reaches 1 per μm to where all do, is 0.06 eV.", "Up to 10 eV, the mean ε₂, smoothed by 0.1 eV, has 5 peaks, of which the lowest in energy and the most prominent are 6.5 at 3.2 eV, 2.7 at 6.0 eV, 2.7 at 6.7 eV and 2.7 at 7.4 eV.", "The mean index rises by 0.2055 from 656 to 486 nm, for an Abbe number of 4.7, which doesn't count, since the crystal absorbs at or near those wavelengths.", "Sunlight (AM1.5G) offers 4.2 mA/cm² above the band gap of 2.68 eV, of which a film 500 nm thick on a mirror, with no reflection at its front, absorbs 3.2. With only the radiative loss of a perfect absorber with that gap, a film's efficiency would be 7.0%.", "The remaining notes are on the crystal's structure and ground state.", "The crystal's relaxation began in space group I4/mmm with 9 atoms in the primitive cell, and didn't keep that symmetry."]}, "run_times": {"this_property": ["HSE06 single point with band energies (18 atoms, 24 k-points, bands at 2 k-points, spin-polarised): 53 s on 16 vCPUs (Intel Xeon).", "r²SCAN+U single point with independent-particle optics (18 atoms, 120 k-points, 60-point k-mesh for the optics, 153 bands, k·p interpolation between the k-points, spin-polarised): 28 s on 16 vCPUs (AMD EPYC).", "r²SCAN+U single point with independent-particle optics (18 atoms, 120 k-points, 1 k-point for the optics, 39 empty bands, spin-polarised): 2.2 min on 16 vCPUs (Intel Xeon).", "Together these used 57 vCPU-minutes."]}}